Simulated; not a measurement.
{"formula": "Bi4Ti3O12", "space_group": "Pc", "property": "point defect", "of": {"defect": "Pb on Bi's site", "site": ["Bi", "2a", 0.4459, 0.2464, 0.7437]}, "method": {"name": "DD-RSH-CAM supercell at one k-point, with the atoms held where r²SCAN left them after a search in PBEsol, and corrected for its size", "program": "VASP 6.6.1, with our DFT code for the band gap and the permittivities, and pydefect 0.10.1 for the correction", "known_error": "Four deep acceptors' levels were 0.4 to 1.2 eV deeper than measured."}, "notes": ["Spin–orbit coupling is left out, and could move a level in the 6p shell of Pb by half an eV or more, though hardly one in its 6s shell.", "Only the nearest neighbours are listed, so longer bonds may be left out.", "The remaining notes are on the crystal's structure and ground state.", "With spin–orbit coupling a gap in r²SCAN is usually too narrow, so it needn't be nearer the real one than the gap without."], "caution": "The crystal's structure or ground state is in some doubt; see the notes after the results.", "structure": {"cell": {"a": 16.789, "b": 5.41, "c": 5.464, "beta": 99.33}, "sites": [["Bi", "2a", 0, 0.227, 0], ["Bi", "2a", 0.154, 0.2712, 0.5815], ["Bi", "2a", 0.4459, 0.2464, 0.7437], ["Bi", "2a", 0.7114, 0.25, 0.8803], ["Ti", "2a", 0.3225, 0.2508, 0.2317], ["Ti", "2a", 0.5814, 0.2524, 0.3573], ["Ti", "2a", 0.8346, 0.252, 0.49], ["O", "2a", 0.0782, 0.4896, 0.8176], ["O", "2a", 0.0784, 0.01, 0.3177], ["O", "2a", 0.2183, 0.3041, 0.1861], ["O", "2a", 0.3347, 0.0352, 0.5378], ["O", "2a", 0.3584, 0.4838, 1.0006], ["O", "2a", 0.4656, 0.1856, 0.348], ["O", "2a", 0.5661, 0.4633, 0.6677], ["O", "2a", 0.6004, 0.0267, 0.1244], ["O", "2a", 0.6983, 0.3229, 0.4671], ["O", "2a", 0.8001, 0.0282, 0.2177], ["O", "2a", 0.8276, 0.4515, 0.8026], ["O", "2a", 0.9397, 0.191, 0.5527]], "relaxed_in": "r²SCAN", "starting_structure": "a calculated one from the Materials Project"}, "values": {"host_band_gap_eV": 4.39, "stable_charges": [1, -1], "transition_levels": [{"charges": "+1/-1", "above_valence_band_eV": 1.41, "below_conduction_band_eV": 2.98}]}, "ground_state": {"method": "r²SCAN", "program": "our DFT code", "energy_above_hull_meV_per_atom": 0, "magnetic_order": "none"}, "notes_on_the_results": {"notes": ["Charges from +1 to −1 were calculated, in a supercell of 152 atoms whose images lie 10.9 Å apart. There, at one mean-value k-point, away from Γ, VASP relaxed eleven defect structures with PBEsol, and then, with r²SCAN, the best at each charge that the defect held. A relaxation stops, often at its first step in the second functional, once it is predicted to gain under 4 meV more in the first or 8 meV in the second, and that gain is counted. One that runs out of steps may have up to 50 meV left. The size correction (after Kumagai and Oba) uses a static permittivity of 51 to 102 by axis. Of three sites it is on the one that is lowest at a charge of −1, by 0.14 and 0.16 eV in PBEsol. Its other charges were started only there, and on another site its levels may differ. Of the four sites that Bi has, only three were calculated.", "VASP then ran DD-RSH-CAM on four of the defect's structures and on the perfect cell, with the atoms held. Those are the states that were stable in r²SCAN or might become so, and the hybrid hasn't tested any other charge. The valence-band top is the perfect cell's highest level, moved by r²SCAN's step from its k-point to the true top, and the gap of 4.4 eV is DD-RSH-CAM's by our DFT code. These values leave out spin–orbit coupling, which narrows the ground state's gap by 0.13 eV. DD-RSH-CAM's share of exact exchange falls from 100% at short range to 16% at long range, which is the inverse of the crystal's electronic permittivity, and is half way between at 0.3 Å. Where a band edge is made of d levels whose shell isn't full, DD-RSH-CAM's gap can be far too wide: by 1 to 3 eV in the monoxides from MnO to NiO (Liu et al., 2020, J. Phys.: Condens. Matter 32, 015502). In our tests it is 0.7 eV too wide in TiO₂, whose shell is empty, and in LiCoO₂, whose cobalt has no moment, it is 6.5 eV where HSE06 gives 4.2.", "As the Fermi level rises through the gap, the defect's charge goes from +1 to −1. (+1/−1) lies 1.41 eV above the valence-band top and 2.98 eV below the conduction-band bottom. It takes more than one electron at once (negative U), and there the charge 0 lies 0.30 eV higher.", "Counting from the valence-band top, the study from r²SCAN's energies, in HSE06's gap of 3.8 eV, has (+1/−1) at 1.08 eV. That puts (+1/−1) 2.75 eV below HSE06's conduction-band bottom.", "At a charge of −1, it has 7 O at 2.51 to 3.03 Å, where Bi had 7 O at 2.26 to 3.06 Å. At a charge of +1, it has 6 O at 2.18 to 2.29 Å, where Bi had 6 O at 2.26 to 2.54 Å.", "The remaining notes are on the crystal's structure and ground state.", "The ground state's band edges weren't searched for again with spin–orbit coupling, so its gap with that may be too wide.", "Without spin–orbit coupling, a wide gap in r²SCAN of an oxide of Bi is typically within about 10% of the measured edge of absorption."]}, "run_times": {"this_property": ["Our DFT code, r²SCAN DFPT permittivity and Born charges with their ground state (38 atoms, 40 k-points, further k-points of its own for the field's response): 57 s on 16 vCPUs (AMD EPYC).", "Our DFT code, RPA@r²SCAN dielectric matrix at one q-point with its ground state (38 atoms, 2 k-points, 2,043 empty bands, 150 eV screening cutoff): 2.6 min on 16 vCPUs (AMD EPYC).", "Our DFT code, DD-RSH-CAM single point (38 atoms, 30 k-points): 5.0 min on 32 vCPUs (AMD EPYC).", "Our DFT code, DD-RSH-CAM's screened stand-in single point with band energies (38 atoms, 30 k-points, bands at 4 k-points): 7.5 min on 32 vCPUs (AMD EPYC).", "Our DFT code, r²SCAN single point (38 atoms, 24 k-points): 41 s on 4 vCPUs (AMD EPYC).", "Our DFT code, HSE06 single point with band energies (38 atoms, 30 k-points, bands at 4 k-points): 5.2 min on 32 vCPUs (AMD EPYC).", "Our DFT code, r²SCAN single point with band energies (38 atoms, 50 k-points, bands at 4 k-points): 23 s on 16 vCPUs (AMD EPYC).", "Our DFT code, r²SCAN DFPT Γ-point phonons, permittivity and Born charges with their ground state (38 atoms, 40 k-points, further k-points of its own for the field's response): 6.8 min on 16 vCPUs (AMD EPYC).", "Our DFT code, r²SCAN DFPT Γ-point phonons with their ground state (38 atoms, 120 k-points): 25 min on 16 vCPUs (AMD EPYC).", "pydefect, finite-size charge corrections, 19 runs: 2 to 6 s each on 4 vCPUs, summing to 73 s.", "Its runs, timed or not, include those on the perfect crystal, and the semilocal search for the defect's structures."]}}